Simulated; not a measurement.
{"formula": "Zn(BF4)2", "space_group": "C2/c", "property": "surface energy and band edges", "of": {"face": "(1 1 0)", "termination": "F, with B at 1.26 Å beneath it as cut"}, "method": {"name": "r²SCAN+rVV10 on a slab, with HSE06 for the band edges that are marked so", "program": "dft", "known_error": "In our tests on ten faces, ionisation energies were on average 0.4 eV off in HSE06 and 0.8 in r²SCAN, and up to 1.1 and 1.7 too low (MgO), and seven faces' affinities 0.3 and 0.4 eV off on average, and up to 0.9 and 1.2; the surface energy is untested."}, "notes": ["Layers, chains or molecules can stay where the learned potential left them, with forces under the limit, so the outer atoms' moves are unsure.", "The cut isn't flat, but goes round some atoms.", "The cut breaks no bond between nearest neighbours.", "The slab is bare and stoichiometric. A learned potential (PET-OMat) chose its cut and starting positions, from which r²SCAN+rVV10 relaxed it, with its middle held. A reconstruction may have been missed.", "The remaining notes are on the crystal's structure and ground state.", "The gap of a halide in r²SCAN+rVV10 is typically 25 to 35% too narrow, by our tests."], "caution": "Some of these results are doubtful; see the notes after them.", "structure": {"cell": {"a": 12.189, "b": 6.234, "c": 8.811, "beta": 131.39}, "sites": [["Zn", "4e", 0, -0.0259, 0.25], ["B", "8f", 0.0929, 0.258, 0.537], ["F", "8f", 0.0534, 0.2255, 0.1468], ["F", "8f", 0.096, 0.2344, 0.7019], ["F", "8f", 0.1675, 0.0789, 0.5389], ["F", "8f", 0.1484, 0.4477, 0.5459]], "relaxed_in": "r²SCAN+rVV10", "starting_structure": "a calculated one from the Alexandria database", "slab": {"atoms": 66, "thickness_A": 15.5, "surface_cell": {"a": 6.85, "b": 7.31, "gamma": 103.1}}}, "values": {"surface_energy_J_per_m2": 0.13, "ionisation_energy_eV": 10.77, "electron_affinity_eV": 3.65, "ionisation_energy_hse06_eV": 12.06, "electron_affinity_hse06_eV": 3.18, "gap_at_face_eV": 7.12, "tensile_surface_stress_averaged_over_directions_N_per_m": 0.0, "outer_atoms_move_out_from_slab_middle_A": {"F": 0.06}}, "ground_state": {"method": "r²SCAN+rVV10", "program": "dft", "energy_above_hull_meV_per_atom": 40, "magnetic_order": "none"}, "notes_on_the_results": {"notes": ["The gap is wider than any in our tests, so the band edges may be off by more than in those.", "The remaining notes are on the crystal's structure and ground state.", "The crystal lies 40 meV per atom above another structure of this formula, one from our own calculations in space group P-3."]}, "run_times": {"this_property": ["The learned potential PET-OMat, first guess at the structure, which DFT may not use (22 atoms): 12 s on 4 vCPUs (Intel Xeon).", "The learned potential PET-OMat, screening and relaxations of candidate slabs, 4 runs: from 3.4 min (at most 128 atoms, 1 face) to 10 min (at most 128 atoms, 13 faces) on 16 vCPUs (AMD EPYC), summing to 23 min.", "r²SCAN+rVV10 relaxation in a fixed cell, 6 runs (cell with vacuum): from 21 s (44 atoms, 9 k-points, 6 steps) to 55 s (132 atoms, 4 k-points, 6 steps) on 16 vCPUs (AMD EPYC), summing to 3.4 min.", "r²SCAN+rVV10 single point, 11 runs: from 7 s (22 atoms, 72 k-points) to 44 s (132 atoms, 9 k-points, cell with vacuum) on 16 vCPUs, summing to 3.7 min.", "r²SCAN+rVV10 single point (22 atoms, 45 k-points): 8 s on 4 vCPUs (AMD EPYC).", "r²SCAN+rVV10 single point with band energies, 3 runs (cell with vacuum): from 31 s (66 atoms, 9 k-points, bands at 20 k-points) to 78 s (132 atoms, 9 k-points, bands at 17 k-points) on 16 vCPUs (AMD EPYC), summing to 3.0 min.", "r²SCAN+rVV10 single point with band energies, 2 runs (22 atoms, bands at 1 k-point): 5 s (3×3×3 k-mesh) and 5 s (36 k-points) on 4 vCPUs (AMD EPYC).", "HSE06 single point with band energies (22 atoms, 3×3×3 k-mesh, bands at 1 k-point): 16 s on 16 vCPUs (Intel Xeon).", "HSE06 single point, 3 runs (4 k-points, cell with vacuum): from 31 s (44 atoms) to 1.9 min (88 atoms) on 16 vCPUs (AMD EPYC), summing to 3.0 min.", "Together these used 9.8 vCPU-hours.", "These runs were for 3 cuts of its faces together."]}}